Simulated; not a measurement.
{"formula": "TiAl5", "space_group": "P6_322", "property": "optical response and colour of a metal", "method": {"name": "r²SCAN", "program": "dft", "known_error": "In our tests on 21 metals, its reflectance near 633 nm missed the measured one by 4 percentage points in the median, but by 19 to 28 in copper, TiN and AuAl₂, and in an earlier test by 38 in VN."}, "notes": ["The spectrum is that of independent particles, without local fields or spin–orbit coupling. The free electrons' damping isn't calculated, but taken as 0.1 eV. The transitions between bands are smeared by 0.1 eV, and their lifetimes, which would smooth peaks and dips, are left out.", "A reflectance is a flat surface's at normal incidence, and the colour is that of its mirror reflection in daylight. They and ε are means over polarisations. The film is free-standing and has that mean ε, and the sunlight is AM1.5G. The sphere is far smaller than the wavelength, and a value for a range is a mean over photon energy. The dip is the lowest clear local minimum from 390 to 750 nm, and its place is only rough.", "These are the figures of the magnetic order that is given, and can change much with that order. The plasma energy and colour can be far off if the moments are false.", "The lowest plasmon is taken as the first energy at which ε₁ rises through zero with an ε₂ under 2, or under 5 if that zero is sharp. The strongest peak of energy loss can lie far higher. Over 8 eV ε₁ often grazes zero, so the plasmon can be many eV wide, and another zero could have counted. Its energy hasn't been tested against measurement.", "The remaining notes are on the crystal's structure and ground state.", "r²SCAN can give a metal moments that are too large, or that the real one lacks, and can choose the wrong order."], "values": {"unscreened_plasma_energy_of_free_electrons_eV": 4.1, "least_unscreened_plasma_energy_over_polarisations_eV": 3.84, "polarisation_of_plasmon_and_onset": "none, as they are those of the mean ε", "lowest_plasmon_eV": 16.34, "interband_onset_eV": null, "reflectance_percent": {"450 nm": 58, "550 nm": 59, "633 nm": 62, "650 nm": 62}, "permittivity_at_633_nm": {"ε1": -4.5, "ε2": 29}, "dip_in_reflectance": {"wavelength_nm": 480, "reflectance_percent": 57}, "interband_ε2": {"0.5 eV": 107, "0.75 eV": 69, "1 eV": 48, "1.25 eV": 47, "1.5 eV": 38, "2 eV": 28, "3 eV": 28, "5 eV": 7.6}, "plasmonic_quality_−ε1/ε2_at_633_nm": 0.16, "colour_CIELAB": {"L*": 82, "a*": 2, "b*": 1, "C*": 2}, "sunlight_absorbed_by_an_opaque_piece_percent": 34, "daylight_through_a_10_nm_film_percent": 16, "width_of_hyperbolic_range_eV": 0.0, "absorption_of_a_small_sphere_in_water_um2_per_um3": {"400 to 700 nm": 9.6, "700 to 1350 nm": 3.4}, "mean_interband_ε2_from_800_to_2500_nm": 58}, "structure": {"cell": {"a": 4.923, "c": 9.121}, "sites": [["Ti", "2c", "1/3", "2/3", 0.25], ["Al", "2b", 0, 0, 0.25], ["Al", "2d", "1/3", "2/3", 0.75], ["Al", "6g", 0.666, 0, 0]], "relaxed_in": "r²SCAN", "starting_structure": "a calculated one from the Alexandria database"}, "ground_state": {"method": "r²SCAN", "program": "dft", "energy_above_hull_meV_per_atom": 89, "magnetic_order": "ferromagnetic"}, "notes_on_the_results": {"notes": ["The free electrons' plasma energy is 4.10 eV (4.2 across c and 3.8 along c). The mean ε₁ first rises through zero at 2.55 eV, but with an ε₂ of 25 that is too damped to count as a plasmon. The lowest zero that is sharp, or has little loss, is the plasmon at 16.34 eV.", "The mean ε₂ of the transitions between bands is already over 1 at 0.3 eV, the lowest energy that is looked at, so no onset is given. A clear window, in which it stays under 1 just above the plasmon, is looked for only where the plasmon lies under 5 eV.", "At 633 nm, depending on the polarisation, it reflects 60% across c and 67% along c, a contrast of 7 points.", "The absorption of a small sphere of it in water has no strong, clear peak between 0.5 and 5 eV, but rises to 33 μm² per μm³ by 5 eV. The sphere's plasmon needs ε₁ near −3.5 and a small ε₂.", "From 0.72 eV to 1.67 eV, ε₁ is negative for one polarisation and positive for another, and that is the widest of several such stretches. But to count as hyperbolic it has to be larger in size than ε₂ in both, and no such range is 0.05 eV wide. Within that stretch it comes nearest at 1.08 eV, where ε is −17 + 46i across c and 14 + 53i along c."]}, "run_times": {"this_property": ["r²SCAN single point with independent-particle optics (12 atoms, 600 k-points, 98 bands, k·p interpolation between the k-points, spin-polarised): 45 s on 16 vCPUs (Intel Xeon)."]}}